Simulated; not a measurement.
{"formula": "RbNaNi2Cl8", "space_group": "R-3", "property": "magnetic ground state among collinear orders", "method": {"name": "r²SCAN+U+rVV10 (U = 2.4 eV on Ni)", "program": "dft", "known_error": "On oxides and halides with a U in our tests, it told rightly whether a magnet has a net moment or is an antiferromagnet in 158 of 184, missed measured ordered moments by 0.3 μB on average, and gave an order to 10 of 11 that really have none. Its competing phases and elements may have used any of our builds. Put on one zero, their energies agreed within 0.13 meV per atom in nine of ten, but about one magnetic run in fifty ended in another state."}, "notes": ["The moments are spins alone, and a site's is that within a sphere whose radius is about 0.4 of its atom's shortest bond.", "A label such as Cl1 counts that element's sites, in the structure's order.", "In our tests on five chlorides and bromides, the gap in r²SCAN with a U was up to 1.5 eV too narrow."], "caution": "Some of these results are doubtful; see the notes after them.", "structure": {"cell": {"a": 6.317, "c": 26.943}, "sites": [["Rb", "3a", 0, 0, 0], ["Na", "3b", 0, 0, 0.5], ["Ni", "6c", 0, 0, 0.2519], ["Cl", "6c", 0, 0, 0.3317], ["Cl", "18f", -0.0035, 0.3553, 0.4395]], "relaxed_in": "r²SCAN+U+rVV10 (U = 2.4 eV on Ni)", "starting_structure": "a calculated one from the Alexandria database"}, "values": {"magnetic_order": "antiferromagnetic", "kind_of_order_is_decided_in_this_method": true, "net_moment_μB_per_formula_unit": 0.0, "site_moments_μB": {"Ni": [1.82, -1.82], "Cl1": [0.2, -0.2], "Cl2": [0.18, -0.18]}, "list_of_orders": [{"order": "the ground state's order (spins opposed in 2/3 of the Ni–Ni pairs at 5.71 Å and 1/3 at 5.86 Å)", "energy_meV_per_magnetic_atom": -3.1}, {"order": "spins opposed in 2/3 of the Ni–Ni pairs at 5.71 Å and 2/3 at 5.86 Å", "energy_meV_per_magnetic_atom": -3.0}, {"order": "spins opposed in 1/3 of the Ni–Ni pairs at 5.71 Å and 1/3 at 5.86 Å", "energy_meV_per_magnetic_atom": -2.6}, {"order": "spins opposed in 1/3 of the Ni–Ni pairs at 5.71 Å and 2/3 at 5.86 Å", "energy_meV_per_magnetic_atom": -2.4}, {"order": "spins opposed in all of the Ni–Ni pairs at 5.71 Å and none at 5.86 Å", "energy_meV_per_magnetic_atom": -2.3}, {"order": "parallel spins", "energy_meV_per_magnetic_atom": 0}]}, "ground_state": {"method": "r²SCAN+U+rVV10", "program": "dft", "energy_above_hull_meV_per_atom": 177}, "notes_on_the_results": {"notes": ["By their coarse meshes of k-points, the list's energies can be several meV off.", "Spins are opposed in 2/3 of the Ni–Ni pairs at 5.71 Å and in 1/3 at 5.86 Å. The spins form (101) layers 2.7 Å apart, two up and two down.", "This is the lowest state found from nine collinear starts. The list's distances and energies, per Ni, are from rougher runs with fewer k-points, on the structure relaxed from parallel spins. With the full k-points, and relaxed only where that promised a gain, this state lies 3.1 meV per Ni below parallel spins. Relaxing this order promised next to no gain, so its structure is the one to which the parallel start relaxed. The list leaves out further states, from −1.9 up.", "The electrons with a U may settle in several states, and this is the lowest that a search found in this cell."]}}